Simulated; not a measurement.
{"material": "amorphous Ta₉₅La₅ oxide", "family": "optical oxide films and glasses", "design": {"base": "Ta", "second": "La", "second_percent": 5, "third": null, "third_percent": 0, "fourth": null, "fourth_percent": 0}, "nominal_atomic_percent": {"La": 1.45, "O": 71.01, "Ta": 27.54}, "method": "One cell of this glass, which learned potentials quenched from the melt and DFT then relaxed. One cell's values scatter about the glass's. Springs kept the hot anions from pairing. So fast a quench leaves more disorder than a real glass has, and the composition may really crystallise or unmix. VASP then calculated the cells in r²SCAN+rVV10 at one k-point, without spin. A cell counts as relaxed if no force is over 0.15 eV/Å. A learned potential proposes how the ions follow a strain or a field, and directions in which it slides are pinned. That can leave one cell's modulus a fifth too high. The moduli are Voigt's averages, an upper bound. Neighbours are counted within 1.32 times the cation's usual distance to its three nearest anions, and their means are over the cations. The mean bond length averages each kind of bond's median. The formation energy is from the elements' crystals and molecules, whose runs had their own cutoff and k-meshes, with no correction. The electrons' responses are plain r²SCAN's. The spectrum is of independent electrons on a finer mesh, with the empty bands raised by HSE06's shift. Tauc's line is fitted where α is 30,000 to 200,000 per cm, and no gap is given where it ends well below the cells' lowest transitions. The index is at 633 nm, from ε∞ in a finite field, with that spectrum's dispersion.", "check_against_measurements": {"summary": "Against measurements on dense films and bulk glasses of oxides and oxynitrides, this method's mean error, and its root-mean-square error in a change, were: density 1% low and 5% (45 cases); Young's modulus 18% low and 21% (29 cases); index 1% high and 3% (34 cases); dielectric constant κ 3% low and 37% (76 cases); Tauc gap 13% low and 23% (31 cases, and 1 with no value). Over amorphous materials of all sorts, they were 1% high and 2% for 50 bond lengths, and 1% high and 13% for 53 coordination numbers. No formation energy or thermal conductivity was compared.", "properties": {"density": {"bar": "met", "least_change_taken_as_resolved": "12%"}, "Young's modulus": {"bar": "missed, with an error in a change of 21% (23% among films), against a bar of 11% and 64% for predicting no change", "least_change_taken_as_resolved": "26%"}, "refractive index": {"bar": "missed, with an error in a change of 4.1% among films, against a bar of 3.5% and 19% for predicting no change", "least_change_taken_as_resolved": "7%"}, "dielectric constant κ": {"bar": "missed, with an error in a change of 37% (45% among films), against a bar of 15% and 90% for predicting no change", "least_change_taken_as_resolved": "57%"}, "Tauc gap": {"bar": "missed, with an error in a change of 23%, against a bar of 9% and 39% for predicting no change", "least_change_taken_as_resolved": "26%"}, "mean bond length": {"bar": "missed, with an error in a change of 2.7% among films, against a bar of 2% and 22% for predicting no change", "least_change_taken_as_resolved": "4%"}, "mean coordination number": {"bar": "missed, with an error in a change of 13% (15% among films), against a bar of 10% and 69% for predicting no change", "least_change_taken_as_resolved": "17%"}}}, "atoms_in_the_cell": {"La": 1, "O": 69, "Ta": 27}, "density_g_per_cm3": 7.069, "youngs_modulus_gpa": 76.22, "mean_coordination": 5.571, "mean_bond_length_angstrom": 1.991, "formation_energy_ev_per_atom": -3.053, "static_dielectric_constant": 19.685, "refractive_index": 2.061, "tauc_gap_ev": 4.763, "bulk_modulus_gpa": 63.384, "shear_modulus_gpa": 29.325, "electronic_dielectric_constant": 4.074, "hse06_gap_between_levels_at_gamma_ev": 4.882, "failures": [], "structure_from_the_learned_potential": {"cubic_cell_side_angstrom": 11.317, "positions_angstrom": {"La": [[0.118, 9.747, 6.118]], "O": [[9.598, 5.578, 8.207], [0.511, 9.618, 2.5], [2.364, 9.847, 7.219], [5.401, 9.158, 9.496], [10.192, 4.367, 10.494], [6.182, 8.032, 4.621], [5.584, 5.309, 7.355], [3.844, 9.487, 0.637], [3.121, 4.766, 2.502], [0.123, 5.199, 6.424], [8.023, 7.574, 2.742], [2.75, 7.713, 2.52], [7.925, 10.406, 2.333], [9.727, 3.477, 5.507], [2.977, 7.773, 9.101], [7.15, 4.548, 2.289], [0.294, 8.059, 4.598], [8.658, 9.078, 11.293], [2.594, 1.214, 7.019], [9.131, 9.057, 4.391], [0.883, 3.879, 3.809], [5.128, 1.026, 9.854], [4.96, 5.577, 4.65], [9.776, 7.316, 6.527], [10.513, 7.212, 10.156], [4.343, 0.739, 0.885], [2.593, 10.896, 2.516], [3.26, 10.428, 9.502], [7.983, 3.989, 7.334], [0.845, 1.729, 1.898], [1.271, 0.51, 4.652], [10.357, 11.294, 1.248], [7.651, 6.04, 5.816], [7.912, 7.864, 8.836], [5.345, 6.628, 2.206], [10.834, 7.085, 1.873], [8.554, 2.425, 3.158], [10.154, 0.453, 3.857], [0.428, 8.113, 8.189], [7.883, 1.456, 0.715], [7.409, 1.717, 5.466], [9.785, 2.237, 8.593], [5.58, 2.229, 7.188], [9.696, 9.641, 7.919], [7.601, 0.302, 7.836], [0.358, 4.489, 1.334], [6.54, 7.105, 11.296], [9.069, 0.039, 10.073], [8.823, 5.9, 0.693], [2.668, 3.462, 5.803], [3.047, 2.145, 3.277], [5.007, 10.591, 7.277], [4.327, 0.636, 4.918], [6.596, 10.361, 11.269], [4.675, 3.717, 9.41], [4.727, 7.799, 6.881], [1.304, 9.003, 11.234], [5.862, 1.699, 2.949], [7.341, 3.694, 9.733], [2.495, 6.284, 4.761], [5.423, 10.222, 3.035], [9.862, 0.617, 6.349], [2.803, 3.227, 0.482], [0.265, 0.09, 8.475], [5.639, 3.078, 0.617], [9.812, 5.901, 4.333], [2.538, 1.661, 9.808], [1.302, 6.138, 10.861], [7.002, 10.559, 5.254]], "Ta": [[4.264, 2.522, 10.795], [9.132, 1.818, 4.896], [2.235, 9.216, 1.599], [4.427, 0.409, 2.856], [2.728, 1.625, 5.121], [9.796, 7.714, 8.322], [9.549, 0.283, 8.289], [10.169, 7.56, 3.605], [3.811, 6.246, 3.215], [2.109, 0.39, 8.587], [10.731, 5.851, 0.35], [7.082, 2.642, 1.931], [1.489, 4.813, 5.256], [1.72, 3.398, 1.994], [1.283, 7.698, 9.881], [3.932, 9.101, 7.967], [4.801, 10.728, 10.781], [6.13, 3.745, 8.13], [9.379, 5.275, 6.189], [6.273, 0.482, 6.576], [9.084, 3.868, 9.084], [7.221, 6.304, 1.641], [8.647, 10.982, 0.634], [7.104, 8.578, 10.365], [0.288, 0.163, 2.774], [5.873, 6.611, 5.858], [7.304, 9.405, 3.833]]}}, "structure_relaxed_by_dft": {"cubic_cell_side_angstrom": 11.292, "positions_angstrom": {"La": [[0.061, 9.678, 6.077]], "O": [[9.557, 5.584, 8.2], [0.509, 9.569, 2.577], [2.344, 9.842, 7.213], [5.372, 9.13, 9.47], [10.176, 4.335, 10.476], [6.132, 7.995, 4.574], [5.573, 5.34, 7.372], [3.836, 9.489, 0.665], [3.128, 4.788, 2.488], [0.12, 5.207, 6.446], [8.015, 7.566, 2.732], [2.771, 7.713, 2.558], [7.92, 10.358, 2.324], [9.738, 3.462, 5.501], [2.968, 7.733, 9.065], [7.141, 4.546, 2.284], [0.313, 7.951, 4.6], [8.633, 9.001, 11.272], [2.606, 1.224, 7.008], [9.135, 9.031, 4.405], [0.906, 3.914, 3.823], [5.136, 1.023, 9.826], [5.012, 5.492, 4.63], [9.783, 7.303, 6.5], [10.491, 7.192, 10.123], [4.326, 0.753, 0.882], [2.582, 10.883, 2.517], [3.247, 10.393, 9.491], [7.964, 3.98, 7.308], [0.828, 1.742, 1.91], [1.253, 0.578, 4.632], [10.356, 11.234, 1.224], [7.645, 6.056, 5.838], [7.866, 7.835, 8.768], [5.356, 6.646, 2.2], [10.825, 7.069, 1.862], [8.566, 2.432, 3.13], [10.098, 0.416, 3.842], [0.411, 8.156, 8.179], [7.878, 1.43, 0.693], [7.372, 1.711, 5.414], [9.742, 2.217, 8.575], [5.548, 2.251, 7.146], [9.629, 9.621, 7.863], [7.567, 0.337, 7.815], [0.358, 4.477, 1.352], [6.505, 7.033, 11.226], [9.051, 11.266, 10.037], [8.814, 5.896, 0.674], [2.66, 3.493, 5.837], [3.064, 2.17, 3.264], [4.982, 10.582, 7.276], [4.32, 0.658, 4.909], [6.596, 10.318, 11.224], [4.64, 3.72, 9.384], [4.701, 7.804, 6.829], [1.292, 9.004, 11.222], [5.87, 1.7, 2.93], [7.31, 3.691, 9.715], [2.572, 6.301, 4.812], [5.435, 10.215, 3.035], [9.827, 0.615, 6.318], [2.794, 3.228, 0.486], [0.24, 0.089, 8.455], [5.646, 3.071, 0.599], [9.765, 5.862, 4.315], [2.545, 1.627, 9.795], [1.302, 6.13, 10.843], [6.986, 10.509, 5.266]], "Ta": [[4.251, 2.512, 10.764], [9.108, 1.813, 4.873], [2.223, 9.193, 1.62], [4.418, 0.428, 2.853], [2.717, 1.67, 5.125], [9.762, 7.694, 8.304], [9.511, 0.277, 8.252], [10.137, 7.531, 3.592], [3.843, 6.245, 3.237], [2.089, 0.367, 8.552], [10.724, 5.827, 0.346], [7.087, 2.641, 1.906], [1.501, 4.855, 5.277], [1.734, 3.394, 2.017], [1.277, 7.698, 9.861], [3.919, 9.074, 7.951], [4.79, 10.694, 10.754], [6.108, 3.751, 8.116], [9.37, 5.258, 6.175], [6.233, 0.499, 6.548], [9.057, 3.859, 9.068], [7.207, 6.294, 1.616], [8.629, 10.927, 0.617], [7.08, 8.526, 10.323], [0.271, 0.16, 2.767], [5.859, 6.584, 5.845], [7.281, 9.37, 3.826]]}}, "run_times": ["melt and quench on the learned potential PET-MAD-S 1.6 (with VASP's single points, to correct its pressure), 6 runs (97 to 103 atoms): 5,999 to 7,327 s each on 4 vCPUs (AMD EPYC).", "r²SCAN+rVV10 relaxation in VASP, 6 runs (97 to 103 atoms): 592 to 3,291 s each on 16 vCPUs (AMD EPYC, Intel Xeon).", "r²SCAN response to a field in VASP, 4 runs (97 to 103 atoms): 1,518 to 2,676 s each on 16 vCPUs (AMD EPYC, Intel Xeon).", "r²SCAN+rVV10 force constants in VASP, 4 runs (97 to 103 atoms): 674 to 963 s each on 16 vCPUs (AMD EPYC).", "r²SCAN+rVV10 elastic constants in VASP, 6 runs (97 to 103 atoms): 985 to 1,684 s each on 16 vCPUs (AMD EPYC, Intel Xeon).", "HSE06 levels in VASP, 4 runs (97 to 103 atoms): 292 to 484 s each on 16 vCPUs (AMD EPYC).", "r²SCAN optical spectrum in VASP, 4 runs (97 to 103 atoms): 681 to 1,147 s each on 16 vCPUs (AMD EPYC)."]}